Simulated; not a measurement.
{"formula": "UTi3S8", "space_group": "C2/m", "property": "magnetic ground state among collinear orders", "method": {"name": "r²SCAN+rVV10", "program": "dft", "known_error": "On compounds of Ce, Yb and the actinides in our tests, it told rightly whether a magnet has a net moment or is an antiferromagnet in 29 of 41, and gave moments to 30 of 43 that have no magnetic order. Its competing phases and elements may have used any of our builds. Put on one zero, their energies agreed within 0.13 meV per atom in nine of ten, but about one magnetic run in fifty ended in another state."}, "notes": ["The moments are spins alone, and a site's is that within a sphere whose radius is about 0.4 of its atom's shortest bond.", "A label such as Ti1 counts that element's sites, in the structure's order.", "The values with spin–orbit coupling rest on a further run, with no atom moved and the spins started along c. All the others leave it out. A small change in an actinide's spin doesn't show that the coupling matters little.", "The polarisation is averaged over about 0.1 eV.", "A partly filled 5f shell has several states in r²SCAN, and a calculation can end in one that is up to 0.1 eV per atom above the lowest, with another gap and another ranking of the magnetic orders.", "The moments on uranium are the spins alone, without the orbital moment, which opposes the spin and is usually as large or larger. The real moments on uranium, and their order, may be quite different, or they may vanish.", "r²SCAN+rVV10 can give a metal moments that are too large, or that the real one lacks, and can choose the wrong order."], "caution": "Some of these results are doubtful; see the notes after them.", "values": {"magnetic_order": "ferromagnetic", "kind_of_order_is_decided_in_this_method": false, "net_moment_μB_per_formula_unit": 2.0, "magnetisation_T": 0.09, "site_moments_μB": {"U": 1.51, "Ti1": 0.05, "Ti2": 0.2, "S1": -0.05, "S3": -0.04}, "spin_polarisation_at_fermi_level_percent": 95, "with_spin_orbit": {"sizes_of_spin_moments_μB": {"U": 1.35, "Ti": {"from": 0.07, "to": 0.2}}, "net_spin_moment_μB_per_formula_unit": 1.88}, "without_it_on_the_same_k_points": {"sizes_of_spin_moments_μB": {"U": 1.3, "Ti": 0.19}, "net_spin_moment_μB_per_formula_unit": 2.0}, "list_of_orders": [{"order": "parallel spins", "energy_meV_per_magnetic_atom": 0}, {"order": "spins opposed in none of the U–U pairs at 7.13 Å and 3/4 at 7.17 Å", "energy_meV_per_magnetic_atom": 3.3}, {"order": "spins opposed in 1/4 of the U–U pairs at 7.13 Å and 1/4 at 7.17 Å", "energy_meV_per_magnetic_atom": 9.2}, {"order": "spins opposed in half of the U–U pairs at 7.13 Å and 3/4 at 7.17 Å", "energy_meV_per_magnetic_atom": 25}, {"order": "spins opposed in all of the U–U pairs at 7.13 Å and half at 7.17 Å", "energy_meV_per_magnetic_atom": 49}]}, "structure": {"cell": {"a": 12.334, "b": 7.173, "c": 7.179, "beta": 125.2}, "sites": [["U", "2a", 0, 0, 0], ["Ti", "2b", 0, 0.5, 0], ["Ti", "4e", 0.25, 0.25, 0], ["S", "4i", 0.2582, 0, 0.2393], ["S", "4i", 0.2555, 0, 0.768], ["S", "8j", 0.0078, 0.2678, 0.761]], "relaxed_in": "r²SCAN+rVV10", "starting_structure": "a calculated one from the Alexandria database"}, "ground_state": {"method": "r²SCAN+rVV10", "program": "dft", "energy_above_hull_meV_per_atom": 73}, "notes_on_the_results": {"notes": ["By their coarse meshes of k-points, the list's energies can be several meV off.", "The crystal's structure is within 0.1 Å of space group R-3m.", "The magnetic order is undecided, since the lowest states are too close to rank with confidence. One of them has opposed spins and no net moment, and the values are for another.", "This is the lowest state found from 12 collinear starts. The list's distances and energies, per U, are from rougher runs with fewer k-points, on the structure relaxed from parallel spins. With the two compared states relaxed and with the full k-points, the best other state lies 3.1 meV per U higher. The list leaves out further states, from +29 up.", "The minority spin has a gap of 0.92 eV, with the Fermi level within 0.05 eV of its upper edge. r²SCAN puts the filled 5f levels of uranium too high and the empty ones too low, which can close a gap, and then makes its magnetic order and spin polarisation unreliable.", "Spin–orbit coupling takes the ground state's density of states at the Fermi level from 0.39 to 0.54 per eV per atom. So large a change may come from a sharp peak, and is then unreliable."]}}